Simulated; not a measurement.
{"formula": "SrLaAgAu", "space_group": "Amm2", "property": "Bader charges", "method": {"name": "r²SCAN, with Bader's analysis of the density", "program": "our DFT code", "known_error": "In our tests on over 100 crystals, our DFT code's and VASP's mean charges of an element differed by 0.01 e in the median, and by about 0.3 e at most, in perchlorates, where our DFT code's match a calculation with all the electrons."}, "notes": ["A Bader charge is not an oxidation state: in a salt it's usually smaller, and in an alloy it also counts how the atoms share the space.", "Our own script averages the atoms' charges, and gives any maximum of the density on a bond between two like atoms of a non-metal or metalloid to those atoms.", "Electrons between the atoms, as in an electride, count as an atom's unless the density has a maximum there.", "The values leave out spin–orbit coupling."], "values": {"mean_charges_e": {"Sr": 1.32, "La": 1.4, "Ag": -1.17, "Au": -1.54}, "mean_basin_volumes_Å3": {"Sr": 20.7, "La": 26.4, "Ag": 33.4, "Au": 35.5}}, "structure": {"cell": {"a": 4.824, "b": 4.131, "c": 11.652}, "sites": [["Sr", "2a", 0, 0, 0], ["La", "2b", 0.5, 0, 0.2731], ["Ag", "2b", 0.5, 0, 0.5629], ["Au", "2a", 0, 0, 0.7221]], "relaxed_in": "r²SCAN", "starting_structure": "a calculated one from the Alexandria database"}, "ground_state": {"method": "r²SCAN", "program": "our DFT code", "energy_above_hull_meV_per_atom": 47, "magnetic_order": "none"}, "run_times": {"this_property": ["Our DFT code, r²SCAN single point with Bader charges (4 atoms, 1,920 k-points): 45 s on 4 vCPUs (AMD EPYC)."]}}